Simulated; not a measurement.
{"formula": "SrCaNBr", "space_group": "R3m", "property": "effective masses", "method": {"name": "r²SCAN without spin–orbit coupling or phonons, as the bare bands' conductivity masses, averaged over each edge's carriers at 300 K", "program": "The DFT code and BoltzTraP2 26.3.1", "known_error": "We have no test on bands as narrow as its holes', whose masses depend strongly on the functional, and whose real carriers often hop as small polarons, while in our tests the electrons' masses of 12 semiconductors were 8% off HSE06's."}, "notes": ["A carrier's mass is the harmonic mean over directions.", "The distance to the next band is the least at one k-point, among the states within 0.1 eV of the edge.", "Coordinates of k are in the reciprocal axes of the conventional cell.", "The remaining notes are on the crystal's structure and ground state.", "The gap in r²SCAN is typically 20 to 30% too narrow, by our tests."], "structure": {"cell": {"a": 3.813, "c": 21.323}, "sites": [["Sr", "3a", 0, 0, 0], ["Ca", "3a", 0, 0, 0.4529], ["N", "3a", 0, 0, 0.7305], ["Br", "3a", 0, 0, 0.2221]], "relaxed_in": "r²SCAN", "starting_structure": "a calculated one from the Open Quantum Materials Database"}, "values": {"electron_mass_mₑ": 0.58, "electron_masses_by_direction_mₑ": {"in the ab plane": 0.56, "along c": 0.62}, "electron_density_of_states_mass_mₑ": 1.4, "effective_density_of_conduction_states_at_300_K_per_cm3": 4.1e+19, "conduction_bottom_at": "zone-boundary point k = (0, 0.5, 1)", "distance_to_the_next_conduction_band_eV": 1.6, "hole_mass_mₑ": 12, "hole_masses_by_direction_mₑ": {"in the ab plane": 8.9, "along c": 34}, "hole_density_of_states_mass_mₑ": 24, "effective_density_of_valence_states_at_300_K_per_cm3": 2.9e+21, "valence_top_at": "zone-boundary point k = (0, 0.5, 1)", "distance_to_the_next_valence_band_eV": 0.01}, "ground_state": {"method": "r²SCAN", "program": "dft", "energy_above_hull_meV_per_atom": 16, "magnetic_order": "none"}, "run_times": {"this_property": ["r²SCAN single point with band energies, 6 runs (4 atoms, 108 k-points): from 8 s (bands at 66 k-points) to 14 s (bands at 320 k-points) on 4 vCPUs (Intel Xeon), summing to 64 s.", "BoltzTraP2, band interpolation and Boltzmann transport (4 atoms, 3 bands, 639 irreducible k-points): 39 s on 4 vCPUs (Intel Xeon).", "Together these used 6.9 vCPU-minutes."]}}